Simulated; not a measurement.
{"formula": "Sc2PtZn3", "space_group": "Fmmm", "property": "electric field gradients and quadrupole couplings", "method": {"name": "r²SCAN", "program": "dft", "known_error": "These runs use's own PAW data, which differ from the ground state's."}, "notes": ["The gradients are for atoms at rest. Vzz is the tensor's principal value of largest size. A coupling is the size of eQVzz/h, for the isotope's tabulated quadrupole moment Q (Stone, IAEA, INDC(NDS)-0833, 2021). A site's number counts its element's sites in the structure's order.", "Spin–orbit coupling is left out, which can move the gradients at and beside Pt. In our tests it moved some heavy elements' by next to nothing, and Bi's in Bi₂Se₃ by over half.", "We haven't compared a gradient at Pt with measurement, so the known error doesn't cover it."], "caution": "Some of these results are doubtful; see the notes after them.", "values": {"sites": {"Sc1": {"Vzz_1e21_V_per_m2": 1.68, "asymmetry": 0.27, "isotope": "45Sc", "quadrupole_coupling_size_MHz": 8.95, "highest_NQR_line_MHz": 1.9}, "Sc2": {"Vzz_1e21_V_per_m2": 1.96, "asymmetry": 0.31, "isotope": "45Sc", "quadrupole_coupling_size_MHz": 10.4, "highest_NQR_line_MHz": 2.21}, "Pt": {"Vzz_1e21_V_per_m2": 39.8, "asymmetry": 0.05, "Vzz_axis": "along a"}, "Zn1": {"Vzz_1e21_V_per_m2": 9.26, "asymmetry": 0.38, "isotope": "67Zn", "quadrupole_coupling_size_MHz": 27.3, "highest_NQR_line_MHz": 7.98}, "Zn2": {"Vzz_1e21_V_per_m2": 10.2, "asymmetry": 0.41, "isotope": "67Zn", "quadrupole_coupling_size_MHz": 30.2, "highest_NQR_line_MHz": 8.77}}}, "structure": {"cell": {"a": 6.167, "b": 8.75, "c": 15.031}, "sites": [["Sc", "8f", 0.25, 0.25, 0.25], ["Sc", "8g", 0.2452, 0, 0], ["Pt", "8i", 0, 0, 0.1644], ["Zn", "8i", 0, 0, 0.3347], ["Zn", "16m", 0, 0.2457, 0.4178]], "relaxed_in": "r²SCAN", "starting_structure": "a calculated one from the Alexandria database"}, "ground_state": {"method": "r²SCAN", "program": "dft", "energy_above_hull_meV_per_atom": 44, "magnetic_order": "none"}, "notes_on_the_results": {"notes": ["By Löwdin's projections in the DFT code, Pt's d orbitals hold 9.15 electrons, and dxy + dx²−y² − (dxz + dyz)/2 − dz² is −0.06, with z along the axis of Vzz. These counts move charge from anions to cations, so they compare only between sites with like neighbours, and to about 0.03 electron. A positive imbalance makes Vzz more positive, but uneven p orbitals, which aren't counted, often outweigh it.", "The gradient at Pt is what is left of large parts that cancel.", "At Sc1, Sc2, Zn1 and Zn2, a coarser mesh of k-points may change the gradient by up to a quarter, or by 0.04 × 10²¹ V/m² where it is small."]}, "run_times": {"this_property": ["r²SCAN single point with electric field gradients (12 atoms, 1,008 k-points): 1.7 min on 4 vCPUs (Intel Xeon).", "r²SCAN single point with electric field gradients on a coarser k-mesh as a check (12 atoms, 504 k-points): 22 s on 4 vCPUs (Intel Xeon).", "r²SCAN single point (12 atoms, 504 k-points): 16 s on 16 vCPUs (AMD EPYC).", "Together these used 12 vCPU-minutes."]}}